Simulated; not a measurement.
{"material": "P-6m2 WN(10-10) on P4/mmm MnPt(001)", "family": "joints between two conductors", "design": {"substrate": "MnPt", "film": "WN", "fit": 1}, "method": "One abrupt interface between two stoichiometric slabs in vacuum, at 0 K, with the film strained to the substrate. Indices are on the axes of each space group's standard setting. Each crystal was relaxed beforehand in r²SCAN+rVV10 in VASP. The learned potential PET-MAD ranked its faces and endings, and with D3 chose the arrangement, and but for magnetic metals and some other magnets set the film's thinning and inner displacements and each slab's far face, which DFT holds as they are. r²SCAN+rVV10 in our DFT code (PAW, 480 eV, dipole correction) relaxed up to 6 Å on each side of the interface, and the same atoms of each slab alone, for up to three pairs of endings. The values are those of the pair with the highest work of separation less the cost of its two cuts, which is the potential's less what the bare slabs gain in DFT.", "check_against_measurements": {"summary": "The works were compared with published values for 30 pairs. The 6 pairs of solid elements, whose values rest on estimated surface energies, were 0.27 J/m² off (root mean square), but the 24 of a metal on a carbide, nitride or boride, mostly measured as liquid drops and then raised by 28% (the median by which the solid metals' calculated surface energies exceed their liquids' measured surface tensions), were 1.3 J/m² too high on average, and their differences hardly beat predicting none (1.15 against 1.26 J/m²). The work functions of 41 faces, nearly all of elements, were 0.31 eV off, and 0.11 eV too low on average. Works between other compounds, and the distance, are unchecked. About a fifth of the library was added after this comparison: most of its magnets, ordered alloys and semimetals, every crystal of over 24 atoms, and those with Pr, Nd or a noble gas.", "properties": {"work of separation": {"bar": "missed, with an error in a change of 1.18 J/m², against a bar of 0.45 and 1.44 for predicting no change", "least_change_taken_as_resolved": "1.45 J/m²"}, "contact potential": {"bar": "missed, with an error in a change of 0.41 eV, against a bar of 0.30 and 0.82 for predicting no change", "least_change_taken_as_resolved": "0.45 eV"}}}, "warnings": ["r²SCAN often makes a magnetic metal's moments too large, as it may MnPt's.", "Nothing tests how far the two crystals would react in time, or whether this interface could be grown. Other faces, endings or oxygen contents can give very different values."], "substrate": {"formula": "MnPt", "space_group": "P4/mmm", "lattice_lengths_A": [2.826, 2.826, 3.649], "face": "(001)", "cells_in_the_ending": 1, "outer_planes_before_relaxing": "Mn₂, Pt₂ at 1.8 Å", "on_the_relaxed_bare_face": "each element's outermost atom lies at a depth of 0.0 Å for Mn and 1.8 Å for Pt", "bare_work_function_eV": 4.49}, "film": {"formula": "WN", "space_group": "P-6m2", "lattice_lengths_A": [2.845, 2.845, 2.888], "face": "(10-10)", "cells_in_the_ending": 1, "outer_planes_before_relaxing": "N, W at 0.8 Å, N at 2.5 Å", "on_the_relaxed_bare_face": "each element's outermost atom lies at a depth of 0.0 Å for N and 0.7 Å for W", "note": "The lattice lengths are the unstrained crystal's, and the bare levels the strained film's.", "bare_work_function_eV": 5.02}, "fit": "2 cells of WN(10-10) on 1 of MnPt(001), with [1-213] along [110], in 16.0 Å² and 36 atoms; the film is strained by −0.7% and −2.1% in the plane and +1.5% along its normal", "values": {"work_of_separation_J_per_m2": 2.87, "shortest_distance_across_A": 2.17, "contact_potential_eV": 0.54}, "standard_errors": {}, "definitions": {"work_of_separation_J_per_m2": "The energy to part the interface into two relaxed slabs, with the film still strained.", "shortest_distance_across_A": "The shortest distance between an atom of the substrate and one of the film.", "contact_potential_eV": "The film's work function less the substrate's, on the bare faces that join."}, "search": ["the learned potential PET-MAD, with D3's dispersion, relaxed 32 placings of 2 pairs of endings, and has a work of separation of 5.99 J/m² for this one", "MnPt ends, before relaxing and in one cell of its face, in Mn₂, Pt₂ at 1.8 Å", "WN ends, before relaxing and in one cell of its face, in N, W at 0.8 Å, N at 2.5 Å", "the potential has no spin, and was given V in place of Mn", "in the search, magnetic MnPt kept its bulk's structure throughout"], "other_endings": [], "bonding": "shortest distance across 2.17 Å (N–Mn, the film's atom first); contacts within 1.17 times their covalent radii and 0.7 Å of both atoms' shortest: N–Mn 25.1 per nm² at 2.17 Å, W–Mn 25.1 per nm² at 2.85 Å", "magnetism": ["bulk MnPt is antiferromagnetic, with 4.0 µB on Mn, which came lowest from 6 collinear starts in VASP's r²SCAN before it was relaxed, by 72 meV for each magnetic atom; longer and non-collinear orders weren't tried, and the real crystal's may differ", "in our DFT code's spheres, which differ from VASP's, its magnetic atoms nearest the interface have 3.6 µB on Mn, against 4.2 µB on Mn at the bare face; inside the slab they have 4.0 µB on Mn", "MnPt's cells are counted as magnetic ones, and its slab's moments needn't cancel", "with spins started as in the bulk, the joined cell has 0.0 µB, and its parts 0.0"], "moments_of_the_structures_atoms_bohr_magnetons": [0.0, 0.0, 4.02, -4.02, 0.0, 0.0, 4.04, -4.04, 0.0, 0.0, 4.0, -4.0, 0.0, 0.0, 3.56, -3.56, -0.0, -0.0, 0.0, 0.0, 0.0, 0.0, 0.02, 0.0, 0.0, 0.0, 0.0, 0.0, -0.0, 0.0, -0.0, -0.0, -0.02, 0.0, -0.0, -0.0], "structure": {"cell_A": [[3.996, 0.0, 0.0], [0.0, 3.996, 0.0], [0.0, 0.0, 38.4]], "symbols": "Pt Pt Mn Mn Pt Pt Mn Mn Pt Pt Mn Mn Pt Pt Mn Mn W N W N W N W N W N W N W N W N W N W N", "substrate_atoms": 16, "positions_from_the_learned_potential_A": [[2.0, 0.0, 6.7], [0.0, 2.0, 6.7], [0.0, 0.0, 8.53], [2.0, 2.0, 8.53], [2.0, 0.0, 10.35], [0.0, 2.0, 10.35], [0.0, 0.0, 12.18], [2.0, 2.0, 12.18], [2.0, 0.0, 14.0], [0.0, 2.0, 14.0], [0.0, 0.0, 15.83], [2.0, 2.0, 15.83], [2.0, 0.0, 17.65], [0.0, 2.0, 17.65], [0.0, 0.0, 19.48], [2.0, 2.0, 19.48], [2.99, 3.0, 31.7], [2.99, 1.0, 30.96], [1.99, 2.0, 29.3], [1.99, 0.0, 28.44], [2.99, 3.0, 26.79], [2.99, 1.0, 25.95], [1.99, 2.0, 24.32], [2.0, 0.0, 23.46], [3.0, 3.0, 21.79], [3.0, 1.0, 20.97], [0.99, 1.0, 31.7], [0.99, 3.0, 30.96], [3.99, 0.0, 29.3], [3.99, 2.0, 28.44], [1.0, 1.01, 26.79], [0.99, 3.0, 25.95], [3.99, 0.0, 24.32], [3.99, 2.0, 23.46], [1.0, 1.0, 21.79], [1.0, 3.0, 20.97]], "relaxed_positions_A": [[2.0, 0.0, 6.7], [0.0, 2.0, 6.7], [0.0, 0.0, 8.53], [2.0, 2.0, 8.53], [2.0, 0.0, 10.35], [0.0, 2.0, 10.35], [0.0, 0.0, 12.18], [2.0, 2.0, 12.18], [2.0, 0.0, 14.0], [0.0, 2.0, 14.0], [-0.0, 0.0, 15.8], [2.0, 2.0, 15.8], [2.0, 0.0, 17.62], [-0.0, 2.0, 17.62], [-0.0, 0.0, 19.44], [2.0, 2.0, 19.44], [2.99, 3.0, 31.79], [2.99, 1.0, 31.06], [1.99, 2.0, 29.39], [1.99, -0.0, 28.54], [2.99, 3.0, 26.89], [2.99, 1.0, 26.04], [2.0, 2.0, 24.39], [2.0, 0.0, 23.58], [2.99, 3.0, 21.92], [2.99, 1.0, 21.09], [0.99, 1.0, 31.79], [0.99, 2.99, 31.06], [3.99, -0.0, 29.39], [3.99, 2.0, 28.54], [1.0, 1.0, 26.89], [0.99, 3.0, 26.04], [3.99, 0.0, 24.39], [3.99, 2.0, 23.58], [1.0, 1.0, 21.92], [1.0, 3.0, 21.09]], "largest_force_eV_per_A": 0.039}, "run_times": ["structure search with the learned potential PET-MAD and D3 (36 atoms): 109 s on 16 vCPUs (AMD EPYC).", "r²SCAN+rVV10 relaxation of a slab in our DFT code, 3 runs (16 to 36 atoms): 49 to 277 s each on 16 vCPUs (Intel Xeon).", "r²SCAN+rVV10 single point of a slab in our DFT code, 3 runs (16 to 36 atoms): 10 to 200 s each on 16 vCPUs (AMD EPYC, Intel Xeon)."]}